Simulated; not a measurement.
{"reaction": "[AlH2F]2 → 2 AlH2F", "what": "Splitting the dimer of fluorodihydridoaluminium, in the gas", "about": "Each species is calculated as one uncharged molecule in vacuum, in its lowest form found, whatever its form in a real solid, liquid or vapour. Molecules are chosen to fill series, and some have never been made.", "series": ["Splitting the dimer of MH2F, in the gas", "Splitting the dimer of AlFZ2, in the gas", "Splitting the dimer of AlH2Z, in the gas"], "method": {"program": "The DFT code, in Gaussian basis sets, with all electrons and scalar relativity (X2C).", "structures": "Shapes, conformers and spins were searched with the learned potential OrbMol-v2. The lowest few of each spin were then relaxed in PBE0-D3(BJ), which also gave the harmonic vibrations. That used x2c-TZVPPall on C and H, and the energies' basis on other atoms.", "energies": "Single points on those structures, each with a search for lower electronic states, in x2c-TZVPPall (quadruple zeta from K on) with added diffuse functions, and with no counterpoise correction. Open shells are unrestricted, and so is a singlet where that lowers it. Each species has the spin that is lowest in ωB97M-V, which is the main method. ωB97M(2) is a double hybrid.", "CCSD(T)": "On restricted Hartree–Fock orbitals, in x2c-TZVPPall, plus MP2's change on going to x2c-QZVPPall with added diffuse functions. Hf to Hg instead have cc-pwCVTZ-PP and cc-pwCVQZ-PP, with core potentials. The valence is correlated, with any shells just under it, and the rest is frozen. It isn't extrapolated to a complete basis.", "thermal_terms": "An ideal gas at 1 bar, of rigid rotors with PBE0-D3(BJ)'s unscaled harmonic vibrations. The entropy of modes under about 100 cm⁻¹ is damped by Grimme's formula. Only one conformer counts, so entropies and free energies of floppy molecules are rough. All the methods share these terms, and the spin–orbit shift.", "charges_and_bond_orders": "Intrinsic charges and spin populations come from the DFT code's own form of intrinsic atomic orbitals, and bond orders are Wiberg–Mayer indices in similar orbitals.", "spin_orbit_coupling": "Only degenerate radicals' first-order lowering is counted, from their PBE0 orbitals, or for a free atom from the DFT code's built-in PBE atom."}, "check_against_measurements": "This reaction counts as unchecked, as the check had too few cases like it. On 20 measured enthalpies of splitting dimers (halides of Li, Na, K, Al, Ga, In, Sn and Fe, and Al2Me6), ωB97M-V is off by a mean of 5 kJ/mol (3.1%), and passes the marks that were set beforehand.", "check_of_the_search": "Of 139 random reactions that were searched again, with 2.5 times the effort and other random starts, 0 of 263 species and 2 of 32 saddles came out over 4 kJ/mol lower. The largest fall in a barrier was 41 kJ/mol (13%). The reaction enthalpies moved by a mean of 0.1 kJ/mol (0.04%). That leaves out 1 whose repeat hadn't ended.", "products_less_reactants": {"enthalpy_at_298_K_kJ_per_mol": {"ωB97M-V": 180.6, "PBE0-D3(BJ)": 178.8, "r²SCAN-D4": 188.3, "ωB97M(2)": 178.0, "CCSD(T)": 184.4}, "agreement": "The 5 values agree on its sign. They span 10 kJ/mol, or 6% of ωB97M-V's.", "its_parts_kJ_per_mol": {"ωB97M-V electronic energy": 187.7, "spin–orbit shift": 0.0, "PBE0-D3(BJ) zero-point energy": -10.7, "heating to 298 K": 3.7}, "PBE0-D3(BJ)_entropy_at_298_K_J_per_mol_K": 175, "ωB97M-V_Gibbs_energy_at_1_bar_kJ_per_mol": {"298 K": 128, "500 K": 93, "700 K": 60}, "D3(BJ)_dispersion's_part_of_PBE0's_value_kJ_per_mol": 6.0}, "ceilings_on_the_rate": {"method": "A rough ceiling, as no path was searched: the equilibrium constant, times the rate at which the two products would rejoin if every collision of hard spheres 5 Å across did so, and at most kT/h. A barrier to rejoining, a change of spin or the need to line up makes the real rate lower, perhaps by powers of ten. It's the forward rate alone, in the high-pressure limit, so a small molecule at a reactor's pressure can be far slower, and a surface far faster. The rates aren't checked against measurements, and an error of 10 kJ/mol changes one 8-fold at 300 °C. The methods share their entropies, whose error can be tenfold too, and isn't in the spread.", "200 °C": {"log10_of_the_rate_per_s": {"ωB97M-V": -1.2, "PBE0-D3(BJ)": -1.0, "r²SCAN-D4": -2.1, "ωB97M(2)": -0.9, "CCSD(T)": -1.6}, "spread_across_methods_in_powers_of_ten": 1.1, "in_ωB97M-V": {"set_by": "the products' parting", "ΔH_kJ_per_mol": 179, "log10_of_the_prefactor_of_exp(−ΔH/RT)_per_s": 18.5}}, "300 °C": {"log10_of_the_rate_per_s": {"ωB97M-V": 2.2, "PBE0-D3(BJ)": 2.3, "r²SCAN-D4": 1.5, "ωB97M(2)": 2.4, "CCSD(T)": 1.8}, "spread_across_methods_in_powers_of_ten": 0.9, "in_ωB97M-V": {"set_by": "the products' parting", "ΔH_kJ_per_mol": 177, "log10_of_the_prefactor_of_exp(−ΔH/RT)_per_s": 18.3}}, "400 °C": {"log10_of_the_rate_per_s": {"ωB97M-V": 4.5, "PBE0-D3(BJ)": 4.7, "r²SCAN-D4": 3.9, "ωB97M(2)": 4.7, "CCSD(T)": 4.2}, "spread_across_methods_in_powers_of_ten": 0.8, "in_ωB97M-V": {"set_by": "the products' parting", "ΔH_kJ_per_mol": 176, "log10_of_the_prefactor_of_exp(−ΔH/RT)_per_s": 18.2}}}, "species": [{"species": "[AlH2F]2", "name": "fluorodihydridoaluminium dimer", "formula": "H4Al2F2", "spin": "singlet", "starts_relaxed": {"by the learned potential": 48, "by DFT, until clearly higher": 4}, "in_PBE0-D3(BJ)": {"bonds_to_the_centre": [{"ligand": "H", "count": 4, "distances_Å": {"Al–H": 1.57}, "bond_order": 0.9, "relaxed_force_constant_N_per_m": 224, "ligand's_intrinsic_charge_e": -0.24}, {"ligand": "F", "count": 2, "binds": "bridging", "distances_Å": {"Al–F": [1.83, 1.83]}, "sum_of_those_bonds'_orders": 0.74, "ligand's_intrinsic_charge_e": -0.55}], "angles_degrees": {"F–Al–F": [80], "F–Al–H": [110], "H–Al–H": [128]}, "distance_between_the_centres_Å": 2.798, "bond_order_between_the_centres": 0.04, "centre's_charge_e": {"intrinsic": 1.03, "Bader": 2.37}, "dipole_moment_D": 0.01, "highest_filled_level_eV": -8.61, "orbital_gap_eV": 7.74, "zero_point_energy_kJ_per_mol": 90.9, "entropy_at_298_K_J_per_mol_K": 308, "strongest_harmonic_infrared_bands_[cm⁻¹,km/mol]": [[545, 326], [576, 198], [722, 525], [743, 474], [1986, 470]], "atoms_Å": "Al 0.000 0.000 0.000; H 0.370 0.929 -1.211; H 0.952 -0.941 0.821; F -1.110 0.899 1.145; Al -2.681 0.028 0.798; H -3.635 0.965 -0.024; H -3.052 -0.896 2.012; F -1.572 -0.871 -0.347"}}, {"species": "AlH2F", "name": "fluorodihydridoaluminium", "formula": "H2AlF", "spin": "singlet", "starts_relaxed": {"by the learned potential": 16, "by DFT, until clearly higher": 3}, "in_PBE0-D3(BJ)": {"bonds_to_the_centre": [{"ligand": "H", "count": 2, "distances_Å": {"Al–H": 1.574}, "bond_order": 0.9, "relaxed_force_constant_N_per_m": 221, "ligand's_intrinsic_charge_e": -0.25}, {"ligand": "F", "count": 1, "distances_Å": {"Al–F": 1.651}, "bond_order": 0.66, "relaxed_force_constant_N_per_m": 451, "ligand's_intrinsic_charge_e": -0.61}], "angles_degrees": {"F–Al–H": [117], "H–Al–H": [126]}, "centre's_charge_e": {"intrinsic": 1.11, "Bader": 2.33}, "dipole_moment_D": 1.42, "highest_filled_level_eV": -8.81, "orbital_gap_eV": 7.37, "zero_point_energy_kJ_per_mol": 40.1, "entropy_at_298_K_J_per_mol_K": 241, "strongest_harmonic_infrared_bands_[cm⁻¹,km/mol]": [[548, 113], [623, 262], [762, 57], [838, 222], [1971, 240]], "atoms_Å": "Al 0.000 0.000 0.000; H 0.404 -1.022 -1.126; H -0.039 1.567 -0.140; F -0.423 -0.630 1.466"}}], "notes_on_the_results": {"remarks": ["The dimer is bridged by 2 F."]}, "run_times": ["search over shapes, conformers and spins, with the learned potential OrbMol-v2, 2 runs (4 to 8 atoms): 14 to 51 s each on 4 vCPUs (AMD EPYC).", "PBE0-D3(BJ) relaxations and vibrations, in the DFT code, 2 runs (4 to 8 atoms): 37 to 146 s each on 4 vCPUs (AMD EPYC).", "single points in four functionals, with PBE0's charges and bond orders, in the DFT code, 2 runs (4 to 8 atoms): 16 to 29 s each on 4 vCPUs (AMD EPYC).", "CCSD(T) in a triple-zeta basis, and MP2 in a quadruple-zeta one, in the DFT code (8 atoms): 22 s on 8 vCPUs (AMD EPYC).", "CCSD(T) in a triple-zeta basis, and MP2 in a quadruple-zeta one, in the DFT code (4 atoms): 8 s on 4 vCPUs (AMD EPYC)."]}